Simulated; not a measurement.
{"fragment": "NH", "formula": "HN", "face": "Ti₅Si₃(0001)", "about": "Part of a network of reactions for the thermal atomic layer deposition of Ti5Si3 on itself. The slab was cut from the crystal at rev-vdW-DF2's lattice (a = 7.444, c = 5.105 Å), and is 7.7 Å thick, with its lowest 53% of atoms held and Si and Ti outermost. In rev-vdW-DF2 it had the lowest surface energy of 13 endings of 3 low-index faces that aren't polar, each in its smallest cell, at chemical potentials midway between those of the film's equilibria with its two neighbouring solids. It's a magnet in rev-vdW-DF2, with up to 0.3 μB on an atom, and the learned potentials that proposed its structures take no spin. In rev-vdW-DF2's tests of this slab with Cl, CO and an adatom, a finer k-mesh than the energies' moved an energy of adsorption by up to 0.005 eV (0.2%), and more held layers by 0.08 eV (3.8%), where the percentages are of those energies' mean size. The moments lie in the slab's held underside, and the calculated crystal has none. They vary by a few μB a cell with the method and the k-mesh, at little cost in energy. r²SCAN+rVV10 would make the clean slab a stronger magnet, and 10 meV an atom lower than without spin, but that state isn't used.", "method": "Plane-wave PAW DFT. rev-vdW-DF2 made the structures and vibrations, from starts that learned potentials proposed, and r²SCAN+rVV10, optB88-vdW and RPBE are single points on those structures. optB88-vdW is close kin to rev-vdW-DF2, so their agreement shows little, and RPBE has no dispersion, so it binds large fragments too weakly. A star marks what is adsorbed. Each fragment is alone in its cell on a clean face, where a film that grows is crowded and rough. Energies are electronic, with no zero-point energy unless they say so. The slab is Ti54Si36, with its lowest 48 atoms held, in a cell of 1.44 nm² by 22.5 Å, with a dipole correction. Its k-mesh is 2×2 shifted for structures and 3×3 shifted for energies, which are extrapolated from a Gaussian smearing of 0.2 eV. Each energy had a search for lower electronic states. rev-vdW-DF2's also tested for a magnet, and the other methods have spin only where it found one. Free molecules and solids were relaxed in rev-vdW-DF2 too, in cells and meshes of their own, and each method has one cutoff for them and the slab. Atoms count as bonded within 1.22 times the sum of their covalent radii plus 0.1 Å, and hollows of different stacking aren't told apart. Wavenumbers are with the slab held still, so by the reduced mass the stretch of a bond to one of its atoms is too low, by up to about half where that atom is much the lighter.", "search": "The learned potential PET-MAD relaxed 32 starts, which were made by docking it at random sites. It then tried 16 changes to the lowest. Another learned potential relaxed 48 more starts. DFT relaxed 2 of the proposed structures.", "known_errors": ["Against 9 binding energies of H, O and small molecules on Ru, Rh and Ir, derived from measurements, the mean absolute error was 0.33 eV (29% of the mean size) in rev-vdW-DF2, 0.49 (43%) in r²SCAN+rVV10, 0.33 (29%) in optB88-vdW and 0.29 (25%) in RPBE. In rev-vdW-DF2, all of them were too strong. RPBE's error is mostly that of NH₃ and two alkanes, which it binds too weakly or not at all. In rev-vdW-DF2, 7 differences between them of over 0.2 eV (0.61 on average) were 25% off, and 100% had the right sign. So rev-vdW-DF2 missed our pass mark (0.2 eV and 25%, with differences under 50% off and 85% right in sign). Trends between faces are barely tested. No measured case had a halogen, a precursor or a large ligand, or was on Mo or a compound.", "A random 75 early fragments were searched again, about three times as hard and from another seed. In rev-vdW-DF2 that found a state over 0.1 eV lower (3% of a mean formation energy) in 6 of them, by at most 0.8 eV. The larger ones among them had had about 50 to 65 starts on PET-MAD, where later ones have 112."], "formation_energy_eV": {"reaction": "NH3(g) → NH* + H2(g)", "rev-vdW-DF2": -2.04, "r²SCAN+rVV10": -2.1, "optB88-vdW": -2.06, "RPBE": -1.42, "range": "0.68 eV, 36% of their mean size (0.06 eV without RPBE)", "signs": "agree"}, "in_rev-vdW-DF2": {"bonded": "N to 3 Ti", "bonds_to_the_slab_Å": {"N1–Ti(s)": [2.02, 2.02, 2.03]}, "own_bonds_Å": {"N1–H2": 1.03}, "bader_charge_e": "not given, as its basins were doubtful", "work_function_eV": {"clean": 4.54, "with_it": 4.32}, "d_band_centre_of_the_bonded_atoms_when_clean_eV": 0.95, "moment_of_the_cell_μB": {"clean": 2.07, "with_it": 2.85}, "largest_move_of_a_slab_atom_Å": 0.24, "wavenumbers_cm-1": "317 321 443 514 516 3298", "poses_and_their_eV_above_it_on_the_structures_mesh": [["N to 3 Ti", 0.0], ["N to 1 Si and 2 Ti", 0.39]], "structure_Å": "N1 0.00 0.00 0.84; H2 0.00 0.00 1.87; Ti(s) 0.00 -1.76 -0.16; Ti(s) -1.53 0.88 -0.17; Ti(s) 1.52 0.88 -0.16"}, "doubts": ["Some of these results are doubtful; see the notes after them."], "notes_on_the_results": {"doubts": ["It has no spin in r²SCAN+rVV10, which would make the slab a stronger magnet. Its energy includes rev-vdW-DF2's change with spin less the clean slab's, of -0.02 eV.", "It had the program's warning on its electronic state: unconfirmed state."]}, "run_times": ["a search for a fragment's poses with the learned potential PET-MAD (92 atoms): 105 s on 16 vCPUs (AMD EPYC).", "relaxations with a learned potential, and not DFT (92 atoms): 5 s on one shared H100.", "rev-vdW-DF2 relaxation of a slab, 3 runs (90 to 92 atoms): 341 to 521 s each on 16 vCPUs (AMD EPYC, Intel Xeon).", "rev-vdW-DF2 single point on a slab, with a search for lower electronic states, 5 runs (90 to 92 atoms): 161 to 2,087 s each on 16 vCPUs (AMD EPYC, Intel Xeon).", "r²SCAN+rVV10 single point on a slab, with a search for lower electronic states, 2 runs (90 to 92 atoms): 187 to 317 s each on 16 vCPUs (AMD EPYC, Intel Xeon).", "optB88-vdW single point on a slab, with a search for lower electronic states, 2 runs (90 to 92 atoms): 1,244 to 1,603 s each on 16 vCPUs (Intel Xeon).", "RPBE single point on a slab, with a search for lower electronic states, 2 runs (90 to 92 atoms): 799 to 1,213 s each on 16 vCPUs (AMD EPYC, Intel Xeon).", "rev-vdW-DF2 force constants of an adsorbate by finite differences in the DFT code (92 atoms): 786 s on 16 vCPUs (Intel Xeon)."]}